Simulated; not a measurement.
{"formula": "CaZn2(O2)(PO4)2", "space_group": "C2/c", "property": "relaxed structure and formation energy", "method": {"name": "r²SCAN", "program": "dft", "known_error": "On oxides and halides in our tests, it missed measured formation enthalpies by 0.07 eV per atom and volumes by 1% on average. Its competing phases and elements may have used any of our builds. Put on one zero, their energies agreed within 0.13 meV per atom in nine of ten, but about one magnetic run in fifty ended in another state."}, "notes": ["The hull is built from a list of measured and predicted phases of these elements, in the same method. Most of those were relaxed by a learned potential and then loosely by DFT, which in a few left the potential's cell as it was.", "A label such as O1 counts that element's sites, in the structure's order.", "The formation energy is relative to fcc Ca, hcp Zn, black P (measured enthalpies usually start from red P or else from white P, which lies higher) and O₂ molecules.", "Where the moments lie on non-metals, the gap in r²SCAN can be far narrower than a hybrid functional's.", "r²SCAN can choose the wrong magnetic order, or give one to a crystal that really has none."], "structure": {"cell": {"a": 17.415, "b": 7.445, "c": 6.649, "beta": 109.12}, "sites": [["Ca", "4e", 0, 0.1209, 0.25], ["Zn", "8f", 0.2132, 0.4906, 0.4694], ["P", "8f", 0.1489, 0.1777, 0.6705], ["O", "8f", 0.0221, 0.4388, 0.0417], ["O", "8f", 0.0737, 0.0585, 0.6099], ["O", "8f", 0.1447, 0.2833, 0.4662], ["O", "8f", 0.1519, 0.2983, 0.857], ["O", "8f", 0.2275, 0.0576, 0.7322]], "relaxed_in": "r²SCAN", "before_relaxation": {"source": "a calculated one from the Alexandria database", "space_group": "C2/c", "cell": {"a": 17.622, "b": 7.581, "c": 6.77, "beta": 109.22}, "sites": [["Ca", "4e", 0, 0.1119, 0.25], ["Zn", "8f", 0.2139, 0.4902, 0.4678], ["P", "8f", 0.1491, 0.1806, 0.6702], ["O", "8f", 0.0227, 0.4396, 0.0435], ["O", "8f", 0.0734, 0.0639, 0.6089], ["O", "8f", 0.1462, 0.2827, 0.4675], ["O", "8f", 0.1517, 0.3005, 0.8542], ["O", "8f", 0.2269, 0.0593, 0.7342]]}}, "values": {"formation_energy_eV_per_atom": -2.124, "energy_above_hull_meV_per_atom": 36, "cohesive_energy_eV_per_atom": 4.8, "band_gap_eV": 1.83, "gap_is_direct": true, "least_direct_gap_eV": 1.83, "density_g_per_cm3": 3.2, "volume_Å3_per_atom": 13.57, "magnetic_order": "antiferromagnetic", "kind_of_order_is_decided_in_this_method": true, "net_moment_μB_per_formula_unit": 0.0, "dimensions_of_bonding": 3, "is_polar": false, "nearest_neighbours_Å": {"O–O": 1.2, "P–O": 1.52, "Zn–O": 1.91, "Ca–O": 2.25}, "neighbours": {"Ca": "8 O (4 at 2.25 to 2.36 and 4 at 2.74 to 2.83 Å)", "Zn": "4 O (1 at 1.91, 1 at 1.95 and 2 at 1.98 Å) [ZnO₄ tetrahedron, angles 103 to 121°]", "P": "4 O (2 at 1.52, 1 at 1.55 and 1 at 1.57 Å)", "O1": "1 O at 1.20 Å and 1 Ca at 2.83 Å", "O2": "1 P at 1.52 Å and 2 Ca at 2.25 and 2.36 Å", "O3": "1 P at 1.55 Å, 1 Zn at 1.95 Å (P–O–Zn 123°) and 1 Ca at 2.74 Å", "O4": "1 P at 1.52 Å and 1 Zn at 1.91 Å (P–O–Zn 132°)", "O5": "1 P at 1.57 Å and 2 Zn at 1.98 Å"}, "shortest_distances_of_other_pairs_Å": {"Ca–P": 3.16, "Zn–Zn": 3.33, "Ca–Ca": 3.78}, "lowest_mixture_of_other_formulas": [{"formula": "CaZn2(PO4)2", "space_group": "P-1", "share_of_atoms": 0.867, "formation_energy_eV_per_atom": -2.488, "structure_is_from": "the Materials Project"}, {"formula": "O2", "space_group": "C2/m", "share_of_atoms": 0.133, "formation_energy_eV_per_atom": -0.028, "structure_is_from": "the Materials Project"}], "energy_above_that_mixture_meV_per_atom": 36}, "notes_on_the_results": {"notes": ["DFT reaches this structure both by itself and after a learned potential has taken the relaxation's first steps. No distortion of lower symmetry was looked for, except any that an order of spins or orbitals brings, so the crystal may be unstable against one.", "Through its 8 O, Ca shares edges with 2 Ca and 2 P, and corners with 2 Zn and 2 P. Through its 4 O, Zn shares corners with 1 Ca, 2 Zn (Zn–O–Zn 115°) and 4 P. Through its 4 O, P shares an edge with 1 Ca, and corners with 1 Ca and 4 Zn.", "Another structure of this formula, one from the Materials Project in space group Pbcn, lies 1 meV per atom below the crystal, which counts as a tie, and has nearly the same volume.", "The band gap is direct, at the zone-boundary point k = (0.5, 0.5, 0). The conduction bands are as low at the zone-boundary point k = (0.5, 0.5, −0.5), to within 0.01 eV. Here k is in the reciprocal axes of the conventional cell."]}, "run_times": {"relaxation_and_ground_state": ["The learned potential PET-MAD, first guess at the structure, which DFT may not use (30 atoms): 17 s on 4 vCPUs (AMD EPYC).", "r²SCAN single point, 13 runs (spin-polarised): from 9 s (30 atoms, 24 k-points, light settings) to 33 s (30 atoms, 84 k-points) on 16 vCPUs (AMD EPYC), summing to 3.8 min.", "r²SCAN single point (30 atoms, 24 k-points, light settings): 16 s on 4 vCPUs (AMD EPYC).", "r²SCAN relaxation, 2 runs (30 atoms, spin-polarised): 15 s (16 k-points, 6 steps) and 41 s (48 k-points, 9 steps) on 16 vCPUs (AMD EPYC).", "r²SCAN single point with band energies, 2 runs (30 atoms, 84 k-points, spin-polarised): 47 s (bands at 83 k-points) and 92 s (bands at 133 k-points) on 16 vCPUs (AMD EPYC).", "Together these used 1.9 vCPU-hours."]}}